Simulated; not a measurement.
{"formula": "Sc4SbTe4", "space_group": "C2/m", "property": "orbital make-up of the electronic states", "method": {"name": "r²SCAN+rVV10, with Löwdin's projections of the states", "program": "our DFT code", "known_error": "In our tests on 61 crystals, our DFT code and VASP agreed within 0.05 eV on a centre and 1 point on a share nine times in ten, but another choice of orbitals often changes a share by 10 to 60% of itself, and typically moves a centre by 0.1 eV, or by 0.3 for an early metal's d and 0.7 for a metal's p."}, "notes": ["Our DFT code projects the states on free atoms' orbitals, made orthogonal by Löwdin's method, and our own script averages over energy, so counts and shares are approximate.", "A shell's centre is the mean energy of the middle 80% of its filled states, over all its element's atoms, and its marks are the means around their 10% and 90% points. Its count includes its share of the bonds, so a formally empty shell has one too.", "Energies are from the Fermi level, and states are counted down to −17 eV. A shell may have gaps between its marks, so its centre is a mean and needn't be a level. Weight in a distant band can pull a mark far out, and the centre too.", "Densities of states are of both spins, and are converged to about 5%, except beside narrow peaks and in dips. Those at the Fermi level are averaged over about 0.1 eV, so beside a steep edge they take in its tail.", "The rest of the states lies in shells that aren't named, such as most elements' outer s, or in no orbital, as between the atoms. Most metals' empty p shells aren't projected on, so their neighbours' counts and shares take in part of that weight.", "The d shell of Sc is wide enough to take in part of the neighbours' states, so its weight in the filled states and at the Fermi level can be too high.", "These states are calculated without spin–orbit coupling, which would split Sb 5p and Te 5p."], "values": {"filled_shells": {"Sc 3d": {"electrons_per_atom": 1.8, "centre_eV": -3.0, "lower_mark_eV": null, "upper_mark_eV": -0.8}, "Sb 5s": {"electrons_per_atom": 1.6, "centre_eV": -10.0, "lower_mark_eV": -10.2, "upper_mark_eV": -8.8}, "Sb 5p": {"electrons_per_atom": 4.1, "centre_eV": -3.08, "lower_mark_eV": -4.9, "upper_mark_eV": -1.8}, "Te 5s": {"electrons_per_atom": 1.8, "centre_eV": -11.9, "lower_mark_eV": -12.5, "upper_mark_eV": -10.6}, "Te 5p": {"electrons_per_atom": 4.6, "centre_eV": -3.49, "lower_mark_eV": -5.0, "upper_mark_eV": -2.0}}, "states_at_the_fermi_level_per_eV_per_atom": 0.3, "mean_states_per_eV_per_atom_in_ranges_from_the_fermi_level": {"−1.5 to 0 eV": 0.13, "−0.3 to 0 eV": 0.24, "0 to 0.3 eV": 0.42, "0 to 1.5 eV": 1.15}, "shares_at_the_fermi_level_percent": {"Sc 3d": 85, "Te 5p": 7, "Sb 5p": 2, "the rest": 6}, "states_at_the_fermi_level_per_eV_per_atom_of_its_element": {"Sc 3d": 0.57, "Sb 5s": 0.001, "Sb 5p": 0.044, "Te 5s": 0.001, "Te 5p": 0.05}}, "structure": {"cell": {"a": 13.722, "b": 4.116, "c": 10.125, "beta": 120}, "sites": [["Sc", "4i", 0.1982, 0, 0.3042], ["Sc", "4i", 0.4022, 0, 0.0987], ["Sb", "2a", 0, 0, 0], ["Te", "4i", 0.1978, 0, 0.7967], ["Te", "4i", 0.4015, 0, 0.5982]], "relaxed_in": "r²SCAN+rVV10", "starting_structure": "a calculated one from the Alexandria database"}, "ground_state": {"method": "r²SCAN+rVV10", "program": "our DFT code", "energy_above_hull_meV_per_atom": 6, "magnetic_order": "none"}, "notes_on_the_results": {"notes": ["Part of Sc 3d lies far down, among the s bands, which pull its lower mark down to −7.3 eV, so that isn't given as a value.", "Within 1.5 eV of the Fermi level the density of states, per eV and atom and averaged over about 0.1 eV, is highest (2.37) at the upper end of that range. Within 1.5 eV of the Fermi level it is lowest (0.032) at −0.75 eV."]}, "run_times": {"this_property": ["Our DFT code, r²SCAN+rVV10 single point with density of states (9 atoms, 9×9×9 k-mesh, 17×17×17 k-mesh for the density of states): 2.0 min on 16 vCPUs (AMD EPYC)."]}}